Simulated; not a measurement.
{"formula": "CdZn4Te4S", "space_group": "Imm2", "property": "electronic permittivity and Born charges", "method": {"name": "HSE06 perturbation theory, with the ions held, on the structure from r²SCAN+rVV10", "program": "dft", "known_error": "In our tests of HSE06 on 19 crystals without moments, the electronic permittivity was typically 2% from the measured one, and at worst 35% too low."}, "notes": ["Those differ slightly, which adds to the error of any difference between the runs, and can by itself fail a check.", "The indices and the reflectance, at normal incidence, hold well below the gap and above the vibrations, and the polarisability is by Clausius and Mossotti's relation. A single permittivity is a mean over directions, and the single index and the reflectance follow from the mean electronic permittivity. The principal indices are listed lowest first, and the birefringence is their spread.", "Tensors have x along a and y in the plane of a and b, and a Born tensor is that of the atom at its site's listed position, with a row for each direction of the field. An element's sites are numbered in the structure's order.", "The structure's stability wasn't tested in HSE06.", "The values leave out spin–orbit coupling.", "The remaining notes are on the crystal's structure and ground state.", "The gap in r²SCAN+rVV10 is typically 20 to 30% too narrow, by our tests.", "With spin–orbit coupling a gap in r²SCAN+rVV10 is usually too narrow, so it needn't be nearer the real one than the gap without."], "caution": "Some of these results are doubtful; see the notes after them.", "structure": {"cell": {"a": 4.276, "b": 21.19, "c": 6.039}, "sites": [["Cd", "2a", 0, 0, 0], ["Zn", "4d", 0, 0.2031, 0.0543], ["Zn", "4d", 0, 0.4078, 0.0528], ["Te", "4d", 0, 0.1009, 0.3018], ["Te", "4d", 0, 0.3045, 0.3023], ["S", "2b", 0, 0.5, 0.2638]], "relaxed_in": "r²SCAN+rVV10", "starting_structure": "a calculated one, made by putting other elements into a structure from the Materials Project or the Crystallography Open Database and relaxing it with the learned potential PET-OMat"}, "values": {"electronic_permittivity": 6.94, "refractive_index": 2.63, "principal_refractive_indices": [2.619, 2.64, 2.641], "birefringence": 0.022, "reflectance_below_the_gap": 0.202, "electronic_polarisability_Å3_per_formula_unit": 43.4, "electronic_permittivity_tensor": [[6.97, 0, 0], [0, 6.86, 0], [0, 0, 6.98]], "born_charges_e": [{"site": "Cd", "mean": 2.29, "tensor": [[2.15, 0, 0], [0, 2.37, 0], [0, 0, 2.35]]}, {"site": "Zn1", "mean": 1.95, "tensor": [[1.99, 0, 0], [0, 1.88, -0.07], [0, 0.07, 1.99]]}, {"site": "Zn2", "mean": 2.07, "tensor": [[2.08, 0, 0], [0, 2.11, 0], [0, -0.02, 2.01]]}, {"site": "Te1", "mean": -1.93, "tensor": [[-1.94, 0, 0], [0, -1.86, -0.05], [0, 0.09, -1.98]]}, {"site": "Te2", "mean": -1.94, "tensor": [[-2.0, 0, 0], [0, -1.88, 0.05], [0, 0.11, -1.94]]}, {"site": "S", "mean": -2.6, "tensor": [[-2.42, 0, 0], [0, -2.86, 0], [0, 0, -2.53]]}]}, "ground_state": {"method": "r²SCAN+rVV10", "program": "dft", "energy_above_hull_meV_per_atom": 28, "magnetic_order": "none"}, "notes_on_the_results": {"notes": ["The field's k-mesh was a little too coarse. So HSE06's response is corrected by two thirds of the change that r²SCAN shows from that mesh to a converged one, since HSE06's electronic permittivity changed by about that share in our tests. Uncorrected, the mean electronic permittivity is 6.82."]}, "run_times": {"this_property": ["HSE06 single point (10 atoms, 15 k-points): 23 s on 16 vCPUs (AMD EPYC).", "HSE06 DFPT permittivity and Born charges with their ground state (10 atoms, 15 k-points): 7.8 min on 16 vCPUs (AMD EPYC).", "HSE06 DFPT permittivity and Born charges with their ground state (10 atoms, 64 k-points): 24 min on 32 vCPUs (AMD EPYC).", "r²SCAN DFPT permittivity and Born charges with their ground state (10 atoms, 15 k-points): 1.9 min on 4 vCPUs (AMD EPYC).", "r²SCAN DFPT permittivity and Born charges with their ground state (10 atoms, 64 k-points): 2.5 min on 16 vCPUs (AMD EPYC).", "r²SCAN DFPT permittivity and Born charges with their ground state (10 atoms, 64 k-points, 432-point k-mesh for the density and further k-points of its own for the field's response): 1.8 min on 16 vCPUs (AMD EPYC).", "Together these used 16 vCPU-hours."]}}